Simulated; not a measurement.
{"formula": "SiC", "space_group": "R3m", "property": "piezoelectric response", "method": {"name": "r²SCAN, from the Berry phases and stresses of strained cells, the Born charges and the vibrations at Γ, at 0 K", "program": "dft", "known_error": "In our tests of r²SCAN on three crystals like wurtzite, d₃₃ was 2 to 20% from the measured one, and a soft crystal's coefficients, or those whose electrons' and atoms' parts largely cancel, can be much further off."}, "notes": ["The coefficients are the independent ones of one domain, in Voigt's notation, with x along a and y in the plane of a and b. e is for a held strain, and d for a free crystal. Both change sign in the inverted crystal.", "The remaining notes are on the crystal's structure and ground state.", "The gap in r²SCAN is typically 20 to 30% too narrow, by our tests."], "caution": "Some of these results are doubtful; see the notes after them.", "values": {"largest_longitudinal_e_C_per_m2": 0.09, "largest_longitudinal_d_pC_per_N": 0.2, "largest_shear_d_pC_per_N": 0.2, "size_of_hydrostatic_d_pC_per_N": 0.1, "largest_longitudinal_g_mV_m_per_N": 1.9, "largest_thickness_coupling_k2_percent": 0.0, "largest_shear_thickness_coupling_k2_percent": 0.0, "largest_clamped_film_e31f_C_per_m2": 0.04, "largest_harvesting_figure_GPa": 0.01, "e_C_per_m2": {"e15": 0.02, "e22": -0.01, "e31": -0.03, "e33": 0.09}, "d_pC_per_N": {"d15": 0.1, "d22": 0.0, "d31": -0.1, "d33": 0.2}, "elastic_constants_GPa": {"C11": 526, "C12": 110, "C13": 51.4, "C33": 576, "C44": 173, "C14": 6.0}}, "structure": {"cell": {"a": 3.078, "c": 68.004}, "sites": [["Si", "3a", 0, 0, 0], ["Si", "3a", 0, 0, 0.0741], ["Si", "3a", 0, 0, 0.1482], ["Si", "3a", 0, 0, 0.2223], ["Si", "3a", 0, 0, 0.2963], ["Si", "3a", 0, 0, 0.4445], ["Si", "3a", 0, 0, 0.5926], ["Si", "3a", 0, 0, 0.7037], ["Si", "3a", 0, 0, 0.8519], ["C", "3a", 0, 0, 0.0278], ["C", "3a", 0, 0, 0.1019], ["C", "3a", 0, 0, 0.1759], ["C", "3a", 0, 0, 0.25], ["C", "3a", 0, 0, 0.3241], ["C", "3a", 0, 0, 0.4723], ["C", "3a", 0, 0, 0.6205], ["C", "3a", 0, 0, 0.7316], ["C", "3a", 0, 0, 0.8797]], "relaxed_in": "r²SCAN", "starting_structure": "a measured one from the Crystallography Open Database"}, "ground_state": {"method": "r²SCAN", "program": "dft", "energy_above_hull_meV_per_atom": 0, "magnetic_order": "none"}, "notes_on_the_results": {"notes": ["The longitudinal e is largest in size along c, at +0.09 C/m². Of that, −0.91 comes from the electrons with the atoms held, and +1.00 from the atoms' shifts, which follow the vibration at 787 cm⁻¹ (70% C and 30% Si, by kinetic energy).", "A plate's most nearly longitudinal thickness vibration has a coupling k² of under 0.1%, however the plate is cut. A shear thickness vibration's k² is under 0.1% in any cut.", "In a film that its substrate holds in the plane, the transverse coefficient e₃₁,f, which is the charge on its faces for a stretch in the plane, is up to 0.04 C/m² in size, with the film's normal along (x, y, z) = (0.00, −0.07, 1.00). The harvesting figure e₃₁,f²/ε is under 0.1 GPa.", "In size, the largest longitudinal d is 0.2 pC/N, along c. The largest voltage coefficient g of a plate with electrodes on its faces, which is d over the free crystal's permittivity, both along its normal, is 1.9 mV m/N, along c. The largest shear coefficient of any cut is 0.2 pC/N in size, with the field along (x, y, z) = (0.00, 0.69, 0.73), and the shear in a plane that contains the field. The hydrostatic coefficient, which is the polarisation that an equal pressure on all sides gives, is 0.1 pC/N in size. For a field along the polar axis, in whichever sense gives the larger result, the least of the three principal strain coefficients is −0.1 pC/N. That is no further from zero than its error of 0.8 pC/N, so its sign isn't settled.", "No total e here reaches 0.1 C/m², and two programs' values can differ by 0.02 C/m², so e and the figures that follow from it are rough."]}, "run_times": {"this_property": ["r²SCAN DFPT Γ-point phonons, permittivity and Born charges with their ground state (18 atoms, 64 k-points, further k-points of its own for the field's response): 91 s on 4 vCPUs (Intel Xeon 6975P-C).", "r²SCAN single point with Berry-phase polarisation, 5 runs (18 atoms, 8×8×8 k-mesh): 8 to 16 s each on 16 vCPUs (AMD EPYC), summing to 68 s.", "Together these used 24 vCPU-minutes."]}}